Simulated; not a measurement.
{"formula": "Na2InAcF8", "space_group": "P2/m", "property": "spin–orbit splittings at the band edges", "method": {"name": "r²SCAN with spin–orbit coupling", "program": "dft", "known_error": "In our tests on 11 semiconductors with no atom heavier than tellurium, r²SCAN's split-off energies were typically 5% under the measured ones (in Carrier and Wei, arXiv:cond-mat/0403409), while its gaps are usually too narrow, and its spin splittings have had only one test against measurement (Sakano et al., arXiv:1205.3005)."}, "notes": ["The bands, and so the gap, were made self-consistent with spin–orbit coupling, with no atom moved.", "The crystal has an inversion, which with time reversal keeps every level twofold, so no band's spins are split.", "Coordinates of k are in the reciprocal axes of the conventional cell.", "The remaining notes are on the crystal's structure and ground state.", "The gap of a halide in r²SCAN is typically 25 to 35% too narrow, by our tests."], "structure": {"cell": {"a": 4.056, "b": 7.709, "c": 5.505, "beta": 92.3}, "sites": [["Na", "2i", 0, 0.2233, 0], ["In", "1g", 0.5, 0, 0.5], ["Ac", "1h", 0.5, 0.5, 0.5], ["F", "2m", 0.062, 0, 0.2795], ["F", "2n", 0.0026, 0.5, 0.7567], ["F", "4o", 0.4497, 0.2217, 0.7342]], "relaxed_in": "r²SCAN", "starting_structure": "a calculated one from the Alexandria database"}, "values": {"r²SCAN_gap_without_the_coupling_eV": 5.4, "r²SCAN_gap_with_the_coupling_eV": 5.39, "valence_top_at": "zone-boundary point k = (0.5, 0.5, 0)", "conduction_bottom_at": "Γ", "valence_spin_splitting_meV": 0, "valence_spin_splitting_coefficient_α_eV_Å": 0, "conduction_spin_splitting_meV": 0, "conduction_spin_splitting_coefficient_α_eV_Å": 0}, "ground_state": {"method": "r²SCAN", "program": "dft", "energy_above_hull_meV_per_atom": 71, "magnetic_order": "none"}, "notes_on_the_results": {"notes": ["Without the coupling, neither edge is a threefold level that lies clear of the other bands, so no split-off energy is given."]}, "run_times": {"this_property": ["r²SCAN+SOC single point with band energies (12 atoms, 48 k-points, with a search for the band edges over many further k-points): 3.0 min on 16 vCPUs (Intel Xeon)."]}}